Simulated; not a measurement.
{"formula": "Sr2ZnS3", "space_group": "Pnma", "property": "point defect", "of": {"defect": "N on S's site", "site": ["S", "4c", 0.0061, 0.25, 0.4006]}, "method": {"name": "HSE06 supercell at one k-point, with the atoms held where r²SCAN left them after a search in PBEsol, and corrected for its size", "program": "VASP 6.6.1, with our DFT code for the band gap and the permittivities, and pydefect 0.10.1 for the correction"}, "notes": ["The remaining notes are on the crystal's structure and ground state.", "The gap in r²SCAN is typically 20 to 30% too narrow, by our tests."], "caution": "Some of these results are doubtful; see the notes after them.", "values": {"host_band_gap_eV": 3.38, "stable_charges": null, "transition_levels": [{"charges": "+3/+2", "above_valence_band_eV": 0.2, "below_conduction_band_eV": 3.18}, {"charges": "+2/0", "above_valence_band_eV": null, "below_conduction_band_eV": null}, {"charges": "0/-1", "above_valence_band_eV": 1.31, "below_conduction_band_eV": 2.07}]}, "structure": {"cell": {"a": 8.481, "b": 4.072, "c": 16.438}, "sites": [["Sr", "4c", 0.0804, 0.25, 0.2149], ["Sr", "4c", 0.2424, 0.25, 0.9579], ["Zn", "4c", 0.128, 0.25, 0.6338], ["S", "4c", 0.0061, 0.25, 0.4006], ["S", "4c", 0.1812, 0.25, 0.7737], ["S", "4c", 0.3737, 0.25, 0.5719]], "relaxed_in": "r²SCAN", "starting_structure": "a calculated one from the Materials Project"}, "ground_state": {"method": "r²SCAN", "program": "our DFT code", "energy_above_hull_meV_per_atom": 36, "magnetic_order": "none"}, "notes_on_the_results": {"notes": ["Charges from +3 to −1 were calculated, in a supercell of 96 atoms whose images lie 11.8 Å apart. There, at one mean-value k-point, away from Γ, VASP relaxed 21 defect structures with PBEsol, and then, with r²SCAN, the best at each charge that the defect held. A relaxation stops, often at its first step in the second functional, once it is predicted to gain under 4 meV more in the first or 8 meV in the second, and that gain is counted. One that runs out of steps may have up to 50 meV left. The size correction (after Kumagai and Oba) uses a static permittivity of 11.5 to 12.2 by axis. Of three sites it is on the one that is lowest at a charge of −1, by 0.18 and 0.30 eV in PBEsol. Its other charges were started only there, and on another site its levels may differ.", "VASP then ran HSE06 on five of the defect's structures and on the perfect cell, with the atoms held. Those are the states that were stable in r²SCAN or might become so, and the hybrid hasn't tested any other charge. The valence-band top is the perfect cell's highest level, moved by r²SCAN's step from its k-point to the true top, and the gap of 3.4 eV is HSE06's by our DFT code.", "The study in r²SCAN has these doubts. The closed shell at a charge of +1 came out unstable beside a stable open one, from whose structure it wasn't started. So a lower form or spin of it may have been missed, and its energy and levels aren't settled. The hybrid ran only on its structures, so a level beside a charge of +1 isn't settled here either.", "As the Fermi level rises through the gap, the defect's charge seems to go from +3 to +2, then 0, then −1. (+3/+2) lies 0.20 eV above the valence-band top and 3.18 eV below the conduction-band bottom. (+2/0) isn't settled, and came out 0.70 eV above the valence-band top and 2.68 eV below the conduction-band bottom. It takes more than one electron at once (negative U), and there the charge +1 lies 0.42 eV higher. (0/−1) lies 1.31 eV above the valence-band top and 2.07 eV below the conduction-band bottom.", "Counting from the valence-band top, the study from r²SCAN's energies, in the same gap, has (+3/+2) at 0.27 eV; (+2/0) at 0.58 eV; (0/−1) at 1.32 eV. Not all of that study's levels are settled.", "At a charge of −1, it has 2 Zn at 1.97 Å and 4 Sr at 2.74 to 3.26 Å, where S had 2 Zn at 2.40 Å and 4 Sr at 3.09 to 3.23 Å. At a charge of 0, with one unpaired electron and 89% of the atoms' spin on one N, it has 2 Zn at 2.01 Å and 3 Sr at 2.98 to 3.08 Å, where S had 2 Zn at 2.40 Å and 4 Sr at 3.09 to 3.23 Å (of which 1 Sr is now 3.52 Å away). At a charge of +2, with one unpaired electron and 89% of the atoms' spin on one N and one S, it has 1 S at 1.66 Å, 1 Zn at 1.95 Å and 1 Sr at 2.51 Å, where S had 2 Zn at 2.40 Å and 4 Sr at 3.09 to 3.23 Å (of which 3 Sr are now 4.64 to 5.61 Å away and 1 Zn is now 4.71 Å away), and lies 3.1 Å off the site. At a charge of +3, it has 1 S at 1.61 Å, 1 Zn at 1.97 Å and 1 Sr at 2.62 Å, where S had 2 Zn at 2.40 Å and 4 Sr at 3.09 to 3.23 Å (of which 3 Sr are now 5.00 to 5.46 Å away and 1 Zn is now 4.65 Å away), and lies 3.3 Å off the site, and one S atom has moved 1.0 Å away from the defect's site.", "At a charge of +3, HSE06 leaves a force of 1.0 eV/Å, net of any in the perfect cell, on an atom, so that state might gain up to some tenths of an eV by relaxing.", "That near the valence-band top, and at so high a charge, (+3/+2) may not lie in the gap at all, given the error of the correction for the cell's size.", "At a charge of +2 and +3 it has moved so far that it is really an interstitial beside a vacancy. Only the nearest neighbours are listed, so longer bonds may be left out.", "HSE06 often makes so wide a gap too narrow, by a few tenths of an eV or, in the widest, by over 2 eV, so levels may lie further from one edge or both than is given, and one just inside the true gap may be missed."], "on_the_method": {"known_error": "Only two deep acceptors' levels were checked, which were 0.06 and 0.13 eV deeper than measured."}}, "run_times": {"this_property": ["Our DFT code, r²SCAN single point (24 atoms, 16 k-points): 11 s on 4 vCPUs (AMD EPYC 9R45).", "Our DFT code, HSE06 single point (24 atoms, 24 k-points): 1.8 min on 32 vCPUs (AMD EPYC).", "Our DFT code, r²SCAN single point with band energies (24 atoms, 32 k-points, bands at 4 k-points): 33 s on 4 vCPUs (AMD EPYC).", "Our DFT code, r²SCAN DFPT Γ-point phonons, permittivity and Born charges with their ground state (24 atoms, 30 k-points, further k-points of its own for the field's response): 2.3 min on 16 vCPUs (AMD EPYC).", "pydefect, finite-size charge corrections, 26 runs: 2 to 4 s each on 4 vCPUs, summing to 70 s.", "Its runs, timed or not, include those on the perfect crystal, and the semilocal search for the defect's structures."]}}